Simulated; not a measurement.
{"formula": "In2P2O7", "space_group": "P2_1/c", "property": "elastic stiffness", "method": {"name": "r²SCAN, from the stresses under small strains with the atoms relaxed, at 0 K", "program": "dft", "known_error": "In our tests of r²SCAN on semiconductors and insulators without moments, the bulk modulus was typically 6% from the measured one (167 crystals), and the shear modulus 4%, mostly too high (57)."}, "notes": ["The remaining notes are on the crystal's structure and ground state.", "The gap in r²SCAN is typically 20 to 30% too narrow, by our tests."], "caution": "Some of these results are doubtful; see the notes after them.", "structure": {"cell": {"a": 7.539, "b": 10.484, "c": 8.503, "beta": 106.08}, "sites": [["In", "4e", 0.1678, 0.1802, 0.0634], ["In", "4e", 0.2385, 0.5996, 0.2594], ["P", "4e", 0.1324, 0.5973, 0.8265], ["P", "4e", 0.4378, 0.6372, 0.6902], ["O", "4e", 0.0113, 0.0055, 0.221], ["O", "4e", 0.0743, 0.729, 0.7517], ["O", "4e", 0.1357, 0.5911, 0.0028], ["O", "4e", 0.3144, 0.6069, 0.5213], ["O", "4e", 0.3387, 0.5704, 0.8158], ["O", "4e", 0.3711, 0.0788, 0.77], ["O", "4e", 0.4553, 0.7211, 0.2322]], "relaxed_in": "r²SCAN", "starting_structure": "a measured one from the Crystallography Open Database"}, "values": {"bulk_modulus_GPa": null, "shear_modulus_GPa": null, "young_modulus_GPa": null, "poisson_ratio": null, "elastically_stable": null, "elastic_constants_GPa": null, "density_g_per_cm3": 4.15}, "ground_state": {"method": "r²SCAN", "program": "dft", "energy_above_hull_meV_per_atom": 40, "magnetic_order": "none"}, "notes_on_the_results": {"notes": ["A strain of about 1% moves atoms by up to 0.56 Å, too far for the stresses to be taken as linear in it, so there are no reliable elastic constants. The crystal is very soft along that motion, or unstable. Atoms of the site O3, counting that element's sites in the structure's order, move furthest, one of them roughly along [1−10], under the strain ε₂ = −1%, ε₄ = +1.5% (x along a and y in the plane of a and b).", "A linear fit to the stresses all the same gives, in GPa, C₁₁ = 68.2, C₁₂ = 24.1, C₁₃ = 33.9, C₂₂ = 52.8, C₂₃ = 19.2, C₃₃ = 107, C₄₄ = 7.4, C₅₅ = 21.1, C₆₆ = 43.4, C₁₅ = 5.1, C₂₅ = 21.3, C₃₅ = 8.0, C₄₆ = −8.3 (atoms relaxed under strains of about 1%, x along a and y in the plane of a and b). Hill's mean of those gives a bulk modulus of 34.7 GPa and a shear modulus of 18.4 GPa. These numbers may be far off, and don't count as results."]}, "run_times": {"this_property": ["r²SCAN relaxation in a fixed cell for the elastic constants, 8 runs (44 atoms, 36 k-points): from 48 s (7 steps) to 2.3 min (16 steps) on 16 vCPUs (AMD EPYC), summing to 11 min."]}}